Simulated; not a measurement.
{"pair": "Pt–Au", "atomic_numbers": [78, 79], "series": ["Short-range repulsion between Pt and another atom", "Short-range repulsion between Au and another atom"], "about": "The energy of two neutral atoms as they're pushed together, over that of the separate atoms in the same method. It sets how an ion scatters and slows in plasma etching, sputtering and implantation. Each value is that of the lowest electronic state found with the nuclei at rest. A real collision can be too fast to stay in that state, and can eject electrons, and in a solid the neighbours change the last few eV.", "method": "All-electron calculations in PySCF, spin-unrestricted, with scalar relativity (spin-free X2C), Gaussian nuclei, density fitting and no spin–orbit coupling. The basis is Dyall's uncontracted all-electron triple-zeta one, to which we added even-tempered diffuse functions, and d and f functions in its gaps. It has no counterpoise correction. Of the functionals, r²SCAN is the main one, and only ωB97M-V has a term for dispersion.", "search": "At each distance r²SCAN searched the spins and the numbers of filled σ, π, δ and φ orbitals, in the like double-zeta basis, with real orbitals and the symmetry C2v. It moved one electron at a time, tried the neighbouring distances' configurations and orbitals, and tried opposite spins on the two atoms. The other methods ranked up to twelve of its configurations within 2 eV of its lowest, in that basis. Its own lowest few and each of theirs were then run in the triple-zeta basis, where each method gives its lowest. They all start from r²SCAN's orbitals, so they can miss a state that it puts higher or lacks, as where Hartree–Fock would part the two spins further, or slide into another of the same symmetry. No solution's stability was tested, so one may be a saddle point, and too high. For each free atom, up to eight within 2 eV were run in every method. A d-block atom was also run from every high-spin filling of its s and d orbitals, and of their hybrids. Under about 100 eV, Hartree–Fock then made a like search of its own for the pair, and gives the lower of its two results. MP2 and CCSD(T) weren't run on that search's states.", "correlated_methods": "CCSD(T) is unrestricted MP2 in the triple-zeta basis, plus the difference between CCSD(T) and MP2 in the double-zeta one, without its highest empty orbitals. For the pair it's the lowest over the configurations that are lowest in r²SCAN, ωB97M-V or MP2. A run with an amplitude over 0.6 has broken down, and isn't counted, for the pair or for an atom. CCSD(T) also needs the same Hartree–Fock determinant in both bases. So under 100 eV it isn't given where a jump in the difference between their MP2 correlation energies suggests otherwise, as at about 0.2% of points. MP2 and CCSD(T) correlate the outer 21 of the 157 electrons, and are given only at distances where a gap still lies between those and the rest. In MP2 tests of four heavy pairs that freeze shallow shells, that raised the repulsion by up to 4% at 20 to 110 eV, and by up to 16% at a few eV.", "formulas": "ZBL, Kr–C and Molière aren't calculations of this pair. They're the general screened Coulomb formulas that simulators of sputtering and implantation use, with the last two on Firsov's screening length, as in SDTrimSP's manual (Mutzke et al., report IPP 2019-02).", "numerical_checks": "A sample of 89 pairs was searched again, about twice as widely. Atoms with open d shells are the hardest to search, and there is one such atom in 39 of those pairs, and two in 14. Of the sample's 1845 distances, the second search was over 0.05 eV lower at 5 (at worst by 0.08 eV, for Mg–La at 2.2 Å, or 4% of its energy of 2.11 eV), and the first at 4 (at worst by 0.12 eV, for Br–Zr at 2 Å, or 7.1% of its energy of -1.67 eV). At 24 test geometries of 12 pairs, a much finer grid, exact integrals on the same density, and dropping fewer nearly dependent functions each moved r²SCAN's repulsion by at most 0.004 eV, and at most 0.7%.", "lab_check": "This sort of pair hasn't been checked against measurements, which we have only for pairs of noble gases. Pairs of noble gases missed our check against 26 curves of 14 pairs, which were fitted to the scattering of fast beams between 1954 and 1974, and mostly come from one review (Leonas, Sov. Phys. Usp. 15, 266 (1973)). At the middles of those curves, from 0.4 to 78 eV, r²SCAN's closest approach is off by a mean 5.4% (the mark was 5%, the signed mean is +3.7% and the worst 13%), CCSD(T)'s by 5.4% and the ZBL formula's by 9.7%. In its changes between pairs, of a mean 0.61 Å, r²SCAN is off by 21% (the mark was a third), with the right sign in 219 of the 222 over 0.1 Å.", "doubts": ["All the methods lack spin–orbit coupling, which is strong in Pt. In rough tests of six pairs with W, Pt, Pb or Bi (smeared r²SCAN without spin, in the double-zeta basis), it raised the repulsion by 8 to 48% at 2 to 5 eV, and moved it by up to 5% near 35 eV, and by at most 0.6% over 200 eV. So the last few eV are probably too low, and the free atom's spin needn't be the real one's."], "free_atoms_in_r²SCAN": {"Pt": {"spin": 2, "highest_filled_level_eV": -5.54}, "Au": {"spin": 1, "highest_filled_level_eV": -6.33}}, "energies_eV": [{"distance_Å": 0.45, "r²SCAN": 8063.2, "LDA": 8043.5, "PBE0": 8058.7, "ωB97M-V": 8063.2, "Hartree–Fock": 8073.1, "MP2": 8066.5, "CCSD(T)": 8067.7, "ZBL": 9342.2, "Kr–C": 7594.3, "Molière": 9778.3}, {"distance_Å": 0.5, "r²SCAN": 5590.0, "LDA": 5573.9, "PBE0": 5585.0, "ωB97M-V": 5588.2, "Hartree–Fock": 5591.2, "ZBL": 6682.5, "Kr–C": 5340.1, "Molière": 7064.5}, {"distance_Å": 0.6, "r²SCAN": 2888.9, "LDA": 2877.7, "PBE0": 2886.0, "ωB97M-V": 2888.2, "Hartree–Fock": 2889.8, "ZBL": 3605.0, "Kr–C": 2785.9, "Molière": 3803.3}, {"distance_Å": 0.7, "r²SCAN": 1609.6, "LDA": 1601.2, "PBE0": 1607.9, "ωB97M-V": 1609.4, "Hartree–Fock": 1611.7, "ZBL": 2051.0, "Kr–C": 1531.7, "Molière": 2108.6}, {"distance_Å": 0.8, "r²SCAN": 934.7, "LDA": 928.3, "PBE0": 933.8, "ωB97M-V": 934.9, "Hartree–Fock": 937.3, "ZBL": 1214.7, "Kr–C": 873.3, "Molière": 1193.8}, {"distance_Å": 0.9, "r²SCAN": 559.8, "LDA": 554.9, "PBE0": 559.3, "ωB97M-V": 560.1, "Hartree–Fock": 562.2, "ZBL": 743.3, "Kr–C": 510.8, "Molière": 686.7}, {"distance_Å": 1.0, "r²SCAN": 344.3, "LDA": 340.3, "PBE0": 344.1, "ωB97M-V": 344.6, "Hartree–Fock": 346.9, "MP2": 345.7, "CCSD(T)": 346.1, "ZBL": 467.7, "Kr–C": 304.4, "Molière": 399.9}, {"distance_Å": 1.1, "r²SCAN": 216.9, "LDA": 213.5, "PBE0": 216.9, "ωB97M-V": 217.4, "Hartree–Fock": 219.9, "MP2": 218.0, "CCSD(T)": 218.5, "ZBL": 301.6, "Kr–C": 183.9, "Molière": 235.3}, {"distance_Å": 1.2, "r²SCAN": 138.5, "LDA": 135.7, "PBE0": 138.9, "ωB97M-V": 139.4, "Hartree–Fock": 141.4, "MP2": 139.5, "CCSD(T)": 140.3, "ZBL": 198.9, "Kr–C": 112.2, "Molière": 139.6}, {"distance_Å": 1.3, "r²SCAN": 88.63, "LDA": 86.13, "PBE0": 89.27, "ωB97M-V": 89.85, "Hartree–Fock": 92.17, "MP2": 89.37, "CCSD(T)": 90.4, "ZBL": 133.8, "Kr–C": 69.08, "Molière": 83.36}, {"distance_Å": 1.4, "r²SCAN": 55.99, "LDA": 53.74, "PBE0": 56.78, "ωB97M-V": 57.44, "Hartree–Fock": 61.2, "MP2": 56.33, "CCSD(T)": 57.57, "ZBL": 91.66, "Kr–C": 42.81, "Molière": 50.09}, {"distance_Å": 1.5, "r²SCAN": 34.8, "LDA": 32.85, "PBE0": 35.68, "ωB97M-V": 36.34, "Hartree–Fock": 40.05, "MP2": 34.93, "CCSD(T)": 36.18, "ZBL": 63.8, "Kr–C": 26.68, "Molière": 30.25}, {"distance_Å": 1.6, "r²SCAN": 21.04, "LDA": 19.35, "PBE0": 21.96, "ωB97M-V": 22.58, "Hartree–Fock": 26.11, "MP2": 21.22, "CCSD(T)": 22.28, "ZBL": 45.04, "Kr–C": 16.7, "Molière": 18.35}, {"distance_Å": 1.8, "r²SCAN": 6.283, "LDA": 4.99, "PBE0": 7.119, "ωB97M-V": 7.574, "Hartree–Fock": 10.52, "MP2": 6.307, "CCSD(T)": 7.208, "ZBL": 23.26, "Kr–C": 6.624, "Molière": 6.832}, {"distance_Å": 2.0, "r²SCAN": 0.23, "LDA": -0.888, "PBE0": 0.845, "ωB97M-V": 1.137, "Hartree–Fock": 3.542, "MP2": 0.273, "CCSD(T)": 0.881, "ZBL": 12.46, "Kr–C": 2.661, "Molière": 2.575}, {"distance_Å": 2.2, "r²SCAN": -1.983, "LDA": -2.951, "PBE0": -1.533, "ωB97M-V": -1.368, "Hartree–Fock": 0.586, "MP2": -1.958, "CCSD(T)": -1.56, "ZBL": 6.861, "Kr–C": 1.08, "Molière": 0.98}, {"distance_Å": 2.4, "r²SCAN": -2.542, "LDA": -3.367, "PBE0": -2.205, "ωB97M-V": -2.123, "Hartree–Fock": -0.549, "MP2": -2.527, "CCSD(T)": -2.256, "ZBL": 3.853, "Kr–C": 0.442, "Molière": 0.376}], "closest_approach": {"about": "The turning point of a head-on collision with that energy in the centre-of-mass frame, by interpolating each method's energies.", "values": [{"energy_eV": 1, "distance_Å": {"r²SCAN": 1.96, "LDA": 1.912, "PBE0": 1.992, "ωB97M-V": 2.007, "Hartree–Fock": 2.158, "MP2": 1.962, "CCSD(T)": 1.994, "ZBL": 2.886, "Kr–C": 2.217, "Molière": 2.196}, "formulas'_errors_in_%_of_r²SCAN's_distance": {"ZBL": 47.3, "Kr–C": 13.1, "Molière": 12.0}, "of_the_methods_but_Hartree–Fock": {"spread_in_%_of_r²SCAN's_distance": 4.9, "against_ZBL": "all stop the atoms closer together"}}, {"energy_eV": 3, "distance_Å": {"r²SCAN": 1.885, "LDA": 1.849, "PBE0": 1.908, "ωB97M-V": 1.921, "Hartree–Fock": 2.026, "MP2": 1.886, "CCSD(T)": 1.91, "ZBL": 2.488, "Kr–C": 1.974, "Molière": 1.969}, "formulas'_errors_in_%_of_r²SCAN's_distance": {"ZBL": 32.0, "Kr–C": 4.7, "Molière": 4.4}, "of_the_methods_but_Hartree–Fock": {"spread_in_%_of_r²SCAN's_distance": 3.8, "against_ZBL": "all stop the atoms closer together"}}, {"energy_eV": 10, "distance_Å": {"r²SCAN": 1.73, "LDA": 1.708, "PBE0": 1.745, "ωB97M-V": 1.754, "Hartree–Fock": 1.81, "MP2": 1.731, "CCSD(T)": 1.747, "ZBL": 2.073, "Kr–C": 1.711, "Molière": 1.723}, "formulas'_errors_in_%_of_r²SCAN's_distance": {"ZBL": 19.8, "Kr–C": -1.1, "Molière": -0.4}, "of_the_methods_but_Hartree–Fock": {"spread_in_%_of_r²SCAN's_distance": 2.6, "against_ZBL": "all stop the atoms closer together"}}, {"energy_eV": 30, "distance_Å": {"r²SCAN": 1.53, "LDA": 1.518, "PBE0": 1.536, "ωB97M-V": 1.541, "Hartree–Fock": 1.568, "MP2": 1.531, "CCSD(T)": 1.539, "ZBL": 1.721, "Kr–C": 1.475, "Molière": 1.502}, "formulas'_errors_in_%_of_r²SCAN's_distance": {"ZBL": 12.5, "Kr–C": -3.6, "Molière": -1.9}, "of_the_methods_but_Hartree–Fock": {"spread_in_%_of_r²SCAN's_distance": 1.5, "against_ZBL": "all stop the atoms closer together"}}, {"energy_eV": 100, "distance_Å": {"r²SCAN": 1.273, "LDA": 1.267, "PBE0": 1.274, "ωB97M-V": 1.276, "Hartree–Fock": 1.281, "MP2": 1.275, "CCSD(T)": 1.277, "ZBL": 1.377, "Kr–C": 1.224, "Molière": 1.265}, "formulas'_errors_in_%_of_r²SCAN's_distance": {"ZBL": 8.1, "Kr–C": -3.9, "Molière": -0.7}, "of_the_methods_but_Hartree–Fock": {"spread_in_%_of_r²SCAN's_distance": 0.8, "against_ZBL": "all stop the atoms closer together"}}, {"energy_eV": 300, "distance_Å": {"r²SCAN": 1.029, "LDA": 1.027, "PBE0": 1.029, "ωB97M-V": 1.03, "Hartree–Fock": 1.031, "MP2": 1.031, "CCSD(T)": 1.031, "ZBL": 1.101, "Kr–C": 1.003, "Molière": 1.054}, "formulas'_errors_in_%_of_r²SCAN's_distance": {"ZBL": 7.0, "Kr–C": -2.6, "Molière": 2.4}, "of_the_methods_but_Hartree–Fock": {"spread_in_%_of_r²SCAN's_distance": 0.5, "against_ZBL": "all stop the atoms closer together"}}, {"energy_eV": 1000, "distance_Å": {"r²SCAN": 0.787, "LDA": 0.786, "PBE0": 0.787, "ωB97M-V": 0.787, "Hartree–Fock": 0.788, "ZBL": 0.839, "Kr–C": 0.775, "Molière": 0.832}, "formulas'_errors_in_%_of_r²SCAN's_distance": {"ZBL": 6.6, "Kr–C": -1.5, "Molière": 5.7}, "of_the_methods_but_Hartree–Fock": {"spread_in_%_of_r²SCAN's_distance": 0.2, "against_ZBL": "all stop the atoms closer together"}}, {"energy_eV": 3000, "distance_Å": {"r²SCAN": 0.594, "LDA": 0.593, "PBE0": 0.594, "ωB97M-V": 0.594, "Hartree–Fock": 0.594, "ZBL": 0.632, "Kr–C": 0.588, "Molière": 0.64}, "formulas'_errors_in_%_of_r²SCAN's_distance": {"ZBL": 6.4, "Kr–C": -1.0, "Molière": 7.7}, "of_the_methods_but_Hartree–Fock": {"spread_in_%_of_r²SCAN's_distance": 0.1, "against_ZBL": "all stop the atoms closer together"}}]}, "momentum_transfer_cross_section": {"about": "The classical scattering integral of 1 − cos θ over the impact area, at that energy in the centre-of-mass frame, by our own quadrature. A calculated curve counts only where it's positive, so the pair's attraction is left out. The nuclear stopping is the energy that the moving atom loses to one at rest, integrated over the impact area, and so is that area times half its loss in a head-on collision. It's for the elements' mean masses, and leaves out electronic stopping.", "values": [{"energy_eV": 100, "area_Å²": {"r²SCAN": 5.76, "LDA": 5.7, "PBE0": 5.77, "ωB97M-V": 5.79, "Hartree–Fock": 5.88, "MP2": 5.77, "CCSD(T)": 5.8, "ZBL": 6.78, "Kr–C": 5.25, "Molière": 5.54}, "formulas'_errors_in_%_of_r²SCAN's_area": {"ZBL": 17.8, "Kr–C": -8.9, "Molière": -3.7}, "nuclear_stopping": {"Pt on Au": {"energy_in_the_laboratory_eV": 199, "eV_Å²": {"r²SCAN": 573.0, "ZBL": 675.0}}, "Au on Pt": {"energy_in_the_laboratory_eV": 201, "eV_Å²": {"r²SCAN": 579.0, "ZBL": 682.0}}}}, {"energy_eV": 300, "area_Å²": {"r²SCAN": 3.86, "LDA": 3.84, "PBE0": 3.86, "ωB97M-V": 3.87, "Hartree–Fock": 3.87, "MP2": 3.87, "CCSD(T)": 3.88, "ZBL": 4.4, "Kr–C": 3.6, "Molière": 3.93}, "formulas'_errors_in_%_of_r²SCAN's_area": {"ZBL": 13.9, "Kr–C": -6.8, "Molière": 1.6}, "nuclear_stopping": {"Pt on Au": {"energy_in_the_laboratory_eV": 597, "eV_Å²": {"r²SCAN": 1150.0, "ZBL": 1310.0}}, "Au on Pt": {"energy_in_the_laboratory_eV": 603, "eV_Å²": {"r²SCAN": 1170.0, "ZBL": 1330.0}}}}, {"energy_eV": 1000, "area_Å²": {"r²SCAN": 2.31, "LDA": 2.3, "PBE0": 2.31, "ωB97M-V": 2.31, "Hartree–Fock": 2.31, "ZBL": 2.61, "Kr–C": 2.22, "Molière": 2.52}, "formulas'_errors_in_%_of_r²SCAN's_area": {"ZBL": 13.2, "Kr–C": -3.8, "Molière": 9.1}, "nuclear_stopping": {"Pt on Au": {"energy_in_the_laboratory_eV": 1990, "eV_Å²": {"r²SCAN": 2300.0, "ZBL": 2600.0}}, "Au on Pt": {"energy_in_the_laboratory_eV": 2010, "eV_Å²": {"r²SCAN": 2320.0, "ZBL": 2630.0}}}}, {"energy_eV": 3000, "area_Å²": {"r²SCAN": 1.35, "LDA": 1.35, "PBE0": 1.35, "ωB97M-V": 1.35, "Hartree–Fock": 1.35, "ZBL": 1.53, "Kr–C": 1.32, "Molière": 1.55}, "formulas'_errors_in_%_of_r²SCAN's_area": {"ZBL": 13.1, "Kr–C": -2.2, "Molière": 14.7}, "nuclear_stopping": {"Pt on Au": {"energy_in_the_laboratory_eV": 5971, "eV_Å²": {"r²SCAN": 4030.0, "ZBL": 4560.0}}, "Au on Pt": {"energy_in_the_laboratory_eV": 6029, "eV_Å²": {"r²SCAN": 4070.0, "ZBL": 4600.0}}}}]}, "electronic_states": {"about": "In r²SCAN. The screening is the energy as a share of the bare nuclei's repulsion. The spin is the excess of electrons with one spin over those with the other, or 2S. Where S² is well over S(S + 1), the determinant mixes several spin states, and its spin needn't be the true ground state's. Other methods' spins are given where their lowest configuration's differs. A dipole is positive if the second atom's end is. The next configuration's energy is over the lowest's, and is given only where one that was run lies within 1 eV. It has to differ in its numbers of σ, π, δ or φ electrons, or of doubly filled orbitals.", "values": [{"distance_Å": 0.45, "screening": 0.0409, "electrons": "51 σ, 64 π, 32 δ, 10 φ", "S²": 1.78, "highest_filled_level_eV": -2.99, "dipole_D": -0.03, "next_configuration_eV": 0.78, "starts_tried": 21}, {"distance_Å": 0.5, "screening": 0.0315, "electrons": "53 σ, 64 π, 32 δ, 8 φ", "S²": 0.76, "highest_filled_level_eV": -3.69, "dipole_D": -0.03, "starts_tried": 11}, {"distance_Å": 0.6, "screening": 0.0195, "electrons": "53 σ, 64 π, 32 δ, 8 φ", "S²": 0.75, "highest_filled_level_eV": -5.6, "dipole_D": -1.09, "starts_tried": 8}, {"distance_Å": 0.7, "screening": 0.0127, "electrons": "53 σ, 64 π, 32 δ, 8 φ", "S²": 0.76, "highest_filled_level_eV": -6.52, "dipole_D": -1.32, "starts_tried": 6}, {"distance_Å": 0.8, "screening": 0.00843, "electrons": "53 σ, 64 π, 32 δ, 8 φ", "S²": 0.76, "highest_filled_level_eV": -6.46, "dipole_D": -0.77, "next_configuration_eV": 0.56, "starts_tried": 6}, {"distance_Å": 0.9, "screening": 0.00568, "electrons": "54 σ, 63 π, 32 δ, 8 φ", "S²": 0.76, "highest_filled_level_eV": -6.18, "dipole_D": 0.32, "next_configuration_eV": 0.08, "starts_tried": 8}, {"screening": 0.00388, "electrons": "54 σ, 63 π, 32 δ, 8 φ", "S²": 0.76, "highest_filled_level_eV": -5.71, "dipole_D": 0.05, "next_configuration_eV": 0.79, "starts_tried": 14}, {"distance_Å": 1.1, "screening": 0.00269, "electrons": "54 σ, 63 π, 32 δ, 8 φ", "S²": 0.86, "highest_filled_level_eV": -5.22, "dipole_D": -0.7, "next_configuration_eV": 0.38, "starts_tried": 17}, {"distance_Å": 1.2, "screening": 0.00187, "electrons": "54 σ, 63 π, 32 δ, 8 φ", "spin": 3, "S²": 3.76, "highest_filled_level_eV": -5.27, "dipole_D": -0.39, "spin_in_other_methods": {"Hartree–Fock": 5, "MP2": 5}, "next_configuration_eV": 0.15, "starts_tried": 17}, {"distance_Å": 1.3, "screening": 0.0013, "electrons": "54 σ, 63 π, 32 δ, 8 φ", "S²": 1.54, "highest_filled_level_eV": -4.45, "dipole_D": -0.77, "spin_in_other_methods": {"PBE0": 3, "ωB97M-V": 3, "Hartree–Fock": 5, "MP2": 3, "CCSD(T)": 3}, "next_configuration_eV": 0.53, "starts_tried": 18}, {"distance_Å": 1.4, "screening": 0.000883, "electrons": "54 σ, 63 π, 32 δ, 8 φ", "S²": 0.76, "highest_filled_level_eV": -4.1, "dipole_D": -0.33, "next_configuration_eV": 0.88, "starts_tried": 15}, {"distance_Å": 1.5, "screening": 0.000588, "electrons": "54 σ, 63 π, 32 δ, 8 φ", "S²": 0.76, "highest_filled_level_eV": -4.39, "dipole_D": 0.04, "next_configuration_eV": 0.72, "starts_tried": 14}, {"distance_Å": 1.6, "screening": 0.000379, "electrons": "54 σ, 63 π, 32 δ, 8 φ", "S²": 0.77, "highest_filled_level_eV": -4.62, "dipole_D": 0.24, "next_configuration_eV": 0.45, "starts_tried": 18}, {"distance_Å": 1.8, "screening": 0.000127, "electrons": "54 σ, 63 π, 32 δ, 8 φ", "S²": 0.77, "highest_filled_level_eV": -4.93, "dipole_D": 0.47, "next_configuration_eV": 0.15, "starts_tried": 18}, {"distance_Å": 2.0, "screening": 5.19e-06, "electrons": "54 σ, 63 π, 32 δ, 8 φ", "S²": 0.77, "highest_filled_level_eV": -5.17, "dipole_D": 0.46, "next_configuration_eV": 0.04, "starts_tried": 18}, {"distance_Å": 2.2, "screening": -4.92e-05, "electrons": "53 σ, 64 π, 32 δ, 8 φ", "S²": 0.75, "highest_filled_level_eV": -5.26, "dipole_D": -0.12, "next_configuration_eV": 0.01, "starts_tried": 20}, {"distance_Å": 2.4, "screening": -6.88e-05, "electrons": "53 σ, 64 π, 32 δ, 8 φ", "S²": 0.76, "highest_filled_level_eV": -5.24, "dipole_D": -0.22, "next_configuration_eV": 0.03, "starts_tried": 18}]}, "convergence_with_the_basis": [{"distance_Å": 0.6, "r²SCAN_eV": {"double_zeta": 2927.4, "triple_zeta": 2888.9, "quadruple_zeta": 2880.5}, "triple_over_quadruple_in_%": 0.3}, {"distance_Å": 1.0, "r²SCAN_eV": {"double_zeta": 351.2, "triple_zeta": 344.3, "quadruple_zeta": 340.3}, "triple_over_quadruple_in_%": 1.2}, {"distance_Å": 1.5, "r²SCAN_eV": {"double_zeta": 35.98, "triple_zeta": 34.8, "quadruple_zeta": 34.58}, "triple_over_quadruple_in_%": 0.6}, {"distance_Å": 1.8, "r²SCAN_eV": {"double_zeta": 6.637, "triple_zeta": 6.283, "quadruple_zeta": 6.228}, "triple_over_quadruple_in_%": 0.9}], "against_VASP": {"about": "How close VASP's PAW files can come. These are other runs than those above: r²SCAN without spin and with Fermi smearing of 0.3 eV, for the pair and its atoms, so that both codes treat spin and occupations alike. The values are free energies. VASP had its PBE-made files, a cubic box of 11 Å and the stated cutoff. Its error is against PySCF with all electrons, and includes those of its frozen cores, its overlapping spheres, its cutoff and its box, and that of PySCF's basis. The box's reached 3.5% in tests with Cs, at 3 eV. VASP's error is given as a percentage only where the all-electron repulsion is over 3 eV. A null is a run that didn't converge or finish, as VASP's may not where its spheres overlap far.", "values": [{"distance_Å": 1.2, "all_electrons_eV": 138.7, "VASP_eV": {"Pt and Au at 400 eV": 60.75, "Pt_pv and Au at 400 eV": 100.7, "Pt_sv_GW and Au_sv_GW at 900 eV": 159.1}, "error_in_%": {"Pt and Au at 400 eV": -56.2, "Pt_pv and Au at 400 eV": -27.4, "Pt_sv_GW and Au_sv_GW at 900 eV": 14.6}}, {"distance_Å": 1.3, "all_electrons_eV": 88.57, "VASP_eV": {"Pt and Au at 400 eV": 43.37, "Pt_pv and Au at 400 eV": 68.59, "Pt_sv_GW and Au_sv_GW at 900 eV": 100.1}, "error_in_%": {"Pt and Au at 400 eV": -51.0, "Pt_pv and Au at 400 eV": -22.6, "Pt_sv_GW and Au_sv_GW at 900 eV": 13.1}}, {"distance_Å": 1.4, "all_electrons_eV": 55.97, "VASP_eV": {"Pt and Au at 400 eV": 31.36, "Pt_pv and Au at 400 eV": 46.52, "Pt_sv_GW and Au_sv_GW at 900 eV": 61.79}, "error_in_%": {"Pt and Au at 400 eV": -44.0, "Pt_pv and Au at 400 eV": -16.9, "Pt_sv_GW and Au_sv_GW at 900 eV": 10.4}}, {"distance_Å": 1.5, "all_electrons_eV": 34.78, "VASP_eV": {"Pt and Au at 400 eV": 22.28, "Pt_pv and Au at 400 eV": 30.88, "Pt_sv_GW and Au_sv_GW at 900 eV": 37.46}, "error_in_%": {"Pt and Au at 400 eV": -36.0, "Pt_pv and Au at 400 eV": -11.2, "Pt_sv_GW and Au_sv_GW at 900 eV": 7.7}}, {"distance_Å": 1.6, "all_electrons_eV": 21.0, "VASP_eV": {"Pt and Au at 400 eV": 15.08, "Pt_pv and Au at 400 eV": 19.68, "Pt_sv_GW and Au_sv_GW at 900 eV": 22.19}, "error_in_%": {"Pt and Au at 400 eV": -28.2, "Pt_pv and Au at 400 eV": -6.3, "Pt_sv_GW and Au_sv_GW at 900 eV": 5.7}}, {"distance_Å": 1.8, "all_electrons_eV": 6.18, "VASP_eV": {"Pt and Au at 400 eV": 5.133, "Pt_pv and Au at 400 eV": 6.22, "Pt_sv_GW and Au_sv_GW at 900 eV": 6.421}, "error_in_%": {"Pt and Au at 400 eV": -16.9, "Pt_pv and Au at 400 eV": 0.7, "Pt_sv_GW and Au_sv_GW at 900 eV": 3.9}}, {"distance_Å": 2.0, "all_electrons_eV": 0.085, "VASP_eV": {"Pt and Au at 400 eV": -0.007, "Pt_pv and Au at 400 eV": 0.171, "Pt_sv_GW and Au_sv_GW at 900 eV": 0.156}}, {"distance_Å": 2.2, "all_electrons_eV": -2.149, "VASP_eV": {"Pt and Au at 400 eV": -2.109, "Pt_pv and Au at 400 eV": -2.101, "Pt_sv_GW and Au_sv_GW at 900 eV": -2.105}}, {"distance_Å": 2.4, "all_electrons_eV": -2.695, "VASP_eV": {"Pt and Au at 400 eV": -2.653, "Pt_pv and Au at 400 eV": -2.66, "Pt_sv_GW and Au_sv_GW at 900 eV": -2.656}}]}, "run_times": ["a free atom's levels in PySCF, in r²SCAN and then Hartree–Fock, to choose its frozen core, 2 runs (1 atoms): 10 to 28 s each on 16 vCPUs (AMD EPYC).", "all-electron runs of a free atom in PySCF: a search of its configurations in r²SCAN, and then LDA, PBE0, ωB97M-V, Hartree–Fock, MP2 and CCSD(T), 2 runs (1 atoms): 216 to 421 s each on 16 vCPUs (AMD EPYC).", "all-electron runs of the pair at each distance in PySCF: a search of its configurations in r²SCAN, and then LDA, PBE0, ωB97M-V, Hartree–Fock, MP2 and CCSD(T) (2 atoms): 12,285 s on 32 vCPUs (AMD EPYC).", "a search of the pair's configurations, in all-electron Hartree–Fock in PySCF (2 atoms): 6,699 s on 32 vCPUs (AMD EPYC).", "all-electron runs of a free atom in PySCF, from each high-spin filling of its s and d orbitals: r²SCAN, LDA, PBE0, ωB97M-V, Hartree–Fock, MP2 and CCSD(T), 2 runs (1 atoms): 109 to 360 s each on 16 vCPUs (AMD EPYC).", "all-electron r²SCAN single points without spin in PySCF, of the pair and its atoms (2 atoms): 626 s on 16 vCPUs (AMD EPYC)."]}